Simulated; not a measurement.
{"material": "Ba3PbO", "space_group": "Pm-3m (221)", "method": "Plane-wave PAW DFT in our DFT code, on a perfect, fully ordered crystal, which may really be disordered, or stable only at another pressure or temperature. The main method, r²SCAN, relaxed it at 0 K within its space group, and searched its primitive cell for a lower electronic or magnetic state. Its Fermi surface is in r²SCAN, PBEsol, LAK (the meta-GGA of Lebeda, Aschebrock and Kümmel), HSE06 and r²SCAN with spin–orbit coupling, all from that structure and any moments, with no further search. Spin–orbit coupling is left out unless it's named. The interpolated bands were cut into sheets at a row of energies, for a thermal mean at 295 K, and Chambers's formula was summed over the electrons' semiclassical orbits on them, without magnetic breakdown. Except in any section on phonons, the scattering isn't calculated. Every state is assumed to have either the same mean free path λ or the same relaxation time, whose size then cancels from the weak-field Hall coefficient. The Hall tensors for assumed scattering in r²SCAN, PBEsol, LAK and HSE06, at 295 K, and any bands' parts of them, come instead from further runs, in which our own code summed the weak-field limit of Chambers's formula over the sheets' triangles, with no orbits. Those sheets were cut at the usual accuracy.", "definitions": "The Hall tensor R is that of E = (R B) × J, and is negative for electrons. Its mean is a third of its trace. The Hall density is 1/|eR|, from that mean, and counts the carriers only for a single round pocket. ρλ is the resistivity times an equal path, and its mean is that of the mean conductivity. The Hall mobility is the size of the mean R over the mean resistivity, so in an anisotropic metal it mixes directions. It's left out where the anisotropy is extreme, or puts it above the mobility for every choice of axes. The ballistic conductance is per area of the named plane. x lies along a, y in the plane of a and b, and z at right angles to both.", "tests": "Our tests, as shares of a Hall tensor's largest component (or of 0.5e-10 m³/C, if that is more), for assumed scattering: in the main method, finer meshes and sheets moved about 4,000 metals' tensors at 0 K by a median 0.3%, about one in 100 by over 10%, and the worst by 56%. Our own sum over the triangles stands in for the orbits where the usual sheets failed, where ρλ differs over tenfold between directions, or where the tensors at 0 and 295 K lie very far apart. In PBEsol, VASP with BoltzTraP2 repeated 131 cells of up to 8 atoms within a median 2.5% for equal paths and 5% for equal times, though a tenth were over about 20% off, and the worst 73%. The finer settings moved the mean transverse magnetoresistance at 100 T nm by a median 0.3% of itself and up to 20%, where it's over 0.001%. HSE06's k-mesh is twice as coarse as the others', and neither it nor the phonons' meshes were tested.", "lab_check": "Our Hall coefficients missed their lab check, which was fixed beforehand for equal paths. In 15 nonmagnetic compounds at room temperature, two of them silicides and none an aluminide, the main method's differed from the measured ones by a median 59%, with one sign wrong, and 5 of 14 elements' signs were wrong too. For equal times the compounds' differed by 57%, with no sign wrong. With the phonons' own scattering they differed by 39%, with no sign wrong, in the 14 that gave a value. Most of the measurements are of films or were read off figures, and three doubtful ones were left out. Other studies of three of our worst misses, which we looked for only afterwards, differ from those used by up to tenfold and lie nearer to ours, so these figures may overstate our errors up to twofold.", "doubts": ["Dispersion may matter to its structure, and was left out, so any weakly bound layers or chains may lie too far apart.", "Some of these results are doubtful; see the notes after them."], "with_the_phonons'_scattering": "Its phonons weren't calculated, so its stability is unchecked too.", "Hall_coefficient_at_295_K_for_assumed_scattering_1e-10_m3_C": {"r²SCAN": {"equal_mean_free_paths": -477.0, "equal_relaxation_times": 355.0}, "PBEsol": {"equal_mean_free_paths": -248.0, "equal_relaxation_times": -165.0}, "LAK": {"equal_mean_free_paths": -406.0, "equal_relaxation_times": -82.0}, "HSE06": {"equal_mean_free_paths": -773.0, "equal_relaxation_times": 84.9}}, "no_result": {"r²SCAN with spin–orbit coupling": "It has a gap, or at least no Fermi surface that could be resolved at 0 K."}, "its_mean_for_equal_paths": {"sign": "All 4 methods with a value have it negative, though they share that assumption.", "range_across_methods_1e-10_m3_C": 525.0, "as_percent_of_their_mean_size": 110.0, "equal_times_give_the_opposite_sign_in": ["r²SCAN", "HSE06"]}, "from_that_mean": {"PBEsol": {"sign": "as of electrons", "Hall_density_1e22_per_cm3": 0.0251, "Hall_density_per_atom": 0.00832, "Hall_mobility_for_each_nm_of_path_cm2_V_s": 4.91}, "LAK": {"sign": "as of electrons", "Hall_density_1e22_per_cm3": 0.0154, "Hall_density_per_atom": 0.00509, "Hall_mobility_for_each_nm_of_path_cm2_V_s": 7.69}}, "by_band_in_r²SCAN_for_equal_paths": {"about": "The bands near the Fermi level, upwards in energy, but for those with next to no part. Two that a screw axis sticks together on a face of the zone count as one.", "bands": [{"percent_of_the_conductivity": 0.1, "part_of_the_mean_Hall_coefficient_1e-10_m3_C": 5.16}, {"percent_of_the_conductivity": 2.2, "part_of_the_mean_Hall_coefficient_1e-10_m3_C": 131.0}, {"percent_of_the_conductivity": 44.4, "part_of_the_mean_Hall_coefficient_1e-10_m3_C": 836.0}, {"percent_of_the_conductivity": 53.2, "part_of_the_mean_Hall_coefficient_1e-10_m3_C": -1450.0}, {"percent_of_the_conductivity": 0.1, "part_of_the_mean_Hall_coefficient_1e-10_m3_C": -2.8}, {"percent_of_the_conductivity": 0.0, "part_of_the_mean_Hall_coefficient_1e-10_m3_C": -0.006}]}, "magnetoresistance": {"about": "The rise of the resistivity in a field, in % and to no finer than 0.001, for equal paths. It depends only on the field times the path. A mean is over fields and currents along x, y and z. These values have no lab check.", "transverse_mean": {"r²SCAN": {"100 T nm": 19.0, "1000 T nm": 470.0}, "PBEsol": {"100 T nm": 18.0, "1000 T nm": 340.0}, "LAK": {"100 T nm": 17.0, "1000 T nm": 380.0}, "HSE06": {"100 T nm": 23.0, "1000 T nm": 590.0}}, "longitudinal_mean": {"r²SCAN": {"100 T nm": 3.3, "1000 T nm": 15.0}, "PBEsol": {"100 T nm": 3.5, "1000 T nm": 17.0}, "LAK": {"100 T nm": 3.4, "1000 T nm": 17.0}, "HSE06": {"100 T nm": 3.4, "1000 T nm": 14.0}}}, "Fermi_surface": {"r²SCAN": {"rho_lambda_1e-16_ohm_m2": 939.0, "mean_speed_1e5_m_s": 4.43, "ballistic_conductance_1e15_S_m2": {"(001)": 0.00835, "(110)": 0.00777, "(111)": 0.00792}}, "PBEsol": {"rho_lambda_1e-16_ohm_m2": 506.0, "mean_speed_1e5_m_s": 3.77, "ballistic_conductance_1e15_S_m2": {"(001)": 0.0151, "(110)": 0.0145, "(111)": 0.015}}, "LAK": {"rho_lambda_1e-16_ohm_m2": 528.0, "mean_speed_1e5_m_s": 4.71, "ballistic_conductance_1e15_S_m2": {"(001)": 0.0147, "(110)": 0.0138, "(111)": 0.0142}}, "HSE06": {"rho_lambda_1e-16_ohm_m2": 961.0, "mean_speed_1e5_m_s": 5.71, "ballistic_conductance_1e15_S_m2": {"(001)": 0.00809, "(110)": 0.00765, "(111)": 0.00774}}}, "at_0_K": {"Hall_coefficient_1e-10_m3_C": {"r²SCAN": {"equal_mean_free_paths": -2130.0}, "PBEsol": {"equal_mean_free_paths": -867.0, "equal_relaxation_times": -634.0}, "LAK": {"equal_mean_free_paths": -984.0, "equal_relaxation_times": -156.0}, "HSE06": {"equal_mean_free_paths": -2070.0, "equal_relaxation_times": -197.0}, "r²SCAN with spin–orbit coupling": "It has a gap, or at least no Fermi surface that could be resolved at 0 K."}, "largest_change_of_a_component_with_finer_meshes_and_sheets_in_r²SCAN": {"equal_mean_free_paths": {"1e-10_m3_C": 7.5, "percent_of_the_largest_component": 0.4}, "equal_relaxation_times": {"1e-10_m3_C": 3.5, "percent_of_the_largest_component": 8.7}}}, "copper_calculated_likewise": {"Hall_coefficient_at_295_K_1e-10_m3_C": {"with_the_phonons'_scattering": {"r²SCAN": -0.399, "PBEsol": -0.389, "RPBE": -0.477}, "equal_mean_free_paths": {"r²SCAN": -0.357, "PBEsol": -0.358, "LAK": -0.35, "HSE06": -0.375}, "equal_relaxation_times": {"r²SCAN": -0.452, "PBEsol": -0.453, "LAK": -0.444, "HSE06": -0.472}}, "transverse_magnetoresistance_at_100_T_nm_percent": {"r²SCAN": 0.027, "PBEsol": 0.027, "LAK": 0.027, "HSE06": 0.028}}, "structure_in_r²SCAN": {"conventional_cell": {"lengths_A": [5.4897, 5.4897, 5.4897], "angles_deg": [90.0, 90.0, 90.0]}, "primitive_vectors_A": [[5.4897, 0.0, 0.0], [0.0, 5.4897, 0.0], [0.0, 0.0, 5.4897]], "fractional_sites": [["Ba", 0.0, 0.5, 0.5], ["Ba", 0.5, 0.0, 0.5], ["Ba", 0.5, 0.5, 0.0], ["Pb", 0.0, 0.0, 0.0], ["O", 0.5, 0.5, 0.5]]}, "notes_on_the_results": {"doubts": ["In r²SCAN, PBEsol, LAK and HSE06 its Fermi surface is small, so a slight shift of its bands or slight doping could change these values greatly.", "It has a gap, or nearly one, in r²SCAN with spin–orbit coupling, so it may be no metal.", "The mean Hall coefficient's sign depends on the scattering: r²SCAN's for equal paths is the opposite of that for equal times, and so may be wrong.", "At 0 K, finer settings move r²SCAN's Hall tensor for equal times by over 5% of its largest component.", "In r²SCAN its bands' parts of the mean Hall coefficient for equal paths nearly cancel, so unequal scattering could change even its sign.", "In PBEsol and LAK the Hall tensor's terms change sharply with energy, which our row of energies may not resolve, so at 295 K it may be 10% off or more."]}, "run_times": ["r²SCAN relaxation of the crystal, with a search for lower electronic states, in our DFT code (5 atoms): 100 s on 32 vCPUs (Intel Xeon).", "r²SCAN Fermi sheets at 295 K, with their orbits in a magnetic field, in our DFT code (5 atoms): 123 s on 16 vCPUs (Intel Xeon).", "r²SCAN Fermi sheets at 0 K, with their orbits in a magnetic field, in our DFT code, 2 runs (5 atoms): 13 to 25 s each on 16 vCPUs (Intel Xeon).", "PBEsol Fermi sheets at 295 K, with their orbits in a magnetic field, in our DFT code (5 atoms): 52 s on 16 vCPUs (Intel Xeon).", "PBEsol Fermi sheets at 0 K, with their orbits in a magnetic field, in our DFT code (5 atoms): 10 s on 16 vCPUs (AMD EPYC).", "LAK Fermi sheets at 295 K, with their orbits in a magnetic field, in our DFT code (5 atoms): 61 s on 16 vCPUs (Intel Xeon).", "LAK Fermi sheets at 0 K, with their orbits in a magnetic field, in our DFT code (5 atoms): 14 s on 16 vCPUs (AMD EPYC).", "HSE06 Fermi sheets at 295 K, with their orbits in a magnetic field, in our DFT code (5 atoms): 130 s on 16 vCPUs (Intel Xeon).", "HSE06 Fermi sheets at 0 K, with their orbits in a magnetic field, in our DFT code (5 atoms): 21 s on 16 vCPUs (AMD EPYC).", "r²SCAN with spin–orbit coupling Fermi sheets at 295 K, with their orbits in a magnetic field, in our DFT code (5 atoms): 34 s on 16 vCPUs (AMD EPYC).", "r²SCAN with spin–orbit coupling Fermi sheets at 0 K, with their orbits in a magnetic field, in our DFT code (5 atoms): 25 s on 16 vCPUs (Intel Xeon).", "r²SCAN Fermi sheets at 295 K, for the sum over their triangles, in our DFT code (5 atoms): 118 s on 16 vCPUs (Intel Xeon).", "PBEsol Fermi sheets at 295 K, for the sum over their triangles, in our DFT code (5 atoms): 137 s on 16 vCPUs (Intel Xeon).", "LAK Fermi sheets at 295 K, for the sum over their triangles, in our DFT code (5 atoms): 31 s on 16 vCPUs (AMD EPYC).", "HSE06 Fermi sheets at 295 K, for the sum over their triangles, in our DFT code (5 atoms): 157 s on 16 vCPUs (AMD EPYC)."]}